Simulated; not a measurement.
{"formula": "Ag3VO4", "space_group": "P-43n", "property": "relaxed structure and formation energy", "method": {"name": "r²SCAN", "program": "dft", "known_error": "On oxides and halides in our tests, it missed measured formation enthalpies by 0.07 eV per atom and volumes by 1% on average. Its competing phases and elements may have used any of our builds. Put on one zero, their energies agreed within 0.13 meV per atom in nine of ten, but about one magnetic run in fifty ended in another state."}, "notes": ["A learned potential took the relaxation's first steps, and DFT finished it. No distortion of lower symmetry was looked for, except any that an order of spins or orbitals brings, so the crystal may be unstable against one.", "The hull is built from a list of measured and predicted phases of these elements, in the same method. Most of those were relaxed by a learned potential and then loosely by DFT, which in a few left the potential's cell as it was.", "In our tests the cohesive energies of 22 transition metals missed by 0.4 eV per atom on average, and a compound carries its elements' errors in proportion.", "The formation energy is relative to fcc Ag, bcc V and O₂ molecules.", "r²SCAN puts Cu's and Ag's filled d levels too high, so such a compound's gap is typically 0.8 to 1.5 eV too narrow, and can close."], "values": {"formation_energy_eV_per_atom": -1.231, "energy_above_hull_meV_per_atom": 33, "cohesive_energy_eV_per_atom": 4.31, "band_gap_eV": 1.06, "gap_is_direct": false, "least_direct_gap_eV": 1.25, "density_g_per_cm3": 6.41, "volume_Å3_per_atom": 14.19, "magnetic_order": "none", "dimensions_of_bonding": 3, "is_polar": false, "nearest_neighbours_Å": {"V–O": 1.73, "Ag–O": 2.34}, "neighbours": {"Ag": "4 O at 2.34 Å and 2 Ag at 3.05 Å [AgO₄, with angles of 93 and 154°]", "V": "4 O at 1.73 Å [VO₄ tetrahedron]", "O": "1 V at 1.73 Å and 3 Ag at 2.34 Å"}, "shortest_distances_of_other_pairs_Å": {"Ag–V": 3.41}, "lowest_mixture_of_other_formulas": [{"formula": "AgVO3", "space_group": "Cm", "share_of_atoms": 0.625, "formation_energy_eV_per_atom": -1.854, "structure_is_from": "the Materials Project"}, {"formula": "Ag2O", "space_group": "Pn-3m", "share_of_atoms": 0.375, "formation_energy_eV_per_atom": -0.148, "structure_is_from": "the Materials Project"}], "energy_above_that_mixture_meV_per_atom": -17}, "measured": ["Measured on VAg3O4 (C2/c): volume 14.55 Å³/atom (153 K, diffraction).", "Measured on VAg3O4 (C2/c): volume 14.58 Å³/atom (100 K, diffraction)."], "structure": {"cell": {"a": 6.101}, "sites": [["Ag", "6c", 0.25, 0.5, 0], ["V", "2a", 0, 0, 0], ["O", "8e", 0.1638, 0.1638, 0.1638]], "relaxed_in": "r²SCAN", "before_relaxation": {"source": "a calculated one from the Open Quantum Materials Database", "space_group": "P-43n", "cell": {"a": 6.09}, "sites": [["Ag", "6c", 0.25, 0.5, 0], ["V", "2a", 0, 0, 0], ["O", "8e", 0.1667, 0.1667, 0.1667]]}}, "notes_on_the_results": {"notes": ["Through its 4 O, Ag shares corners with 8 Ag (Ag–O–Ag 106°) and 4 V. Through its 4 O, V shares corners with 12 Ag.", "The crystal lies 33 meV per atom above another structure of this formula, a measured one (COD 4001677) in space group C2/c. That structure has a formation energy of −1.264 eV per atom and 14.4 Å³ per atom, and is listed with 16 atoms in its primitive cell. On its own mesh of k-points, that structure's gap is 1.2 eV in r²SCAN.", "No lower state came from starting with parallel or opposed spins.", "The band gap is indirect, from M to Γ. The least direct gap lies at Γ."]}, "run_times": {"relaxation_and_ground_state": ["The learned potential PET-OMat, first guess at the structure, which DFT may not use (16 atoms): 7 s on 4 vCPUs (AMD EPYC).", "r²SCAN single point, 4 runs (16 atoms): from 7 s (32 k-points, light settings) to 17 s (256 k-points) on 4 vCPUs (Intel Xeon), summing to 50 s.", "r²SCAN relaxation (16 atoms, 54 k-points, 5 steps): 15 s on 4 vCPUs (Intel Xeon).", "r²SCAN single point with band energies, 2 runs (16 atoms, 54 k-points): 10 s (bands at 6 k-points) and 13 s (bands at 19 k-points) on 4 vCPUs (Intel Xeon).", "Together these used 6.3 vCPU-minutes."]}}